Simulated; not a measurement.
{"formula": "AmPN3", "space_group": "C222_1", "property": "relaxed structure and formation energy", "method": {"name": "r²SCAN", "program": "dft", "known_error": "On compounds of Pa to Cm in our tests, with or without rVV10, it missed over 50 measured formation enthalpies by 0.07 to 0.08 eV per atom and 147 volumes by 2.2% on average."}, "notes": ["DFT took every step of the relaxation. No distortion of lower symmetry was looked for, except any that an order of spins or orbitals brings, so the crystal may be unstable against one.", "The values with spin–orbit coupling rest on a further run, with no atom moved and the spins started along c. All the others leave it out. With Pa to Cm we haven't tested the coupling's effect on the formation energy against measurement, and it can differ much between functionals and between programs.", "The hull is built from a list of measured and predicted phases of these elements, in the same method. Most of those were relaxed by a learned potential and then loosely by DFT, which in a few left the potential's cell as it was.", "In our tests the cohesive energies of Th to Cm missed by up to 1 eV per atom.", "The density takes Am's mass number as 243.", "A label such as N1 counts that element's sites, in the structure's order.", "Rough estimates, from structures that learned potentials relaxed, put some other structures of this formula higher, and DFT didn't calculate them.", "Nearly all the compounds of Am from which the hull is built are copies of like elements' compounds, so a missing competing phase is likelier than usual.", "A partly filled 5f shell has several states in r²SCAN, and a calculation can end in one that is up to 0.1 eV per atom above the lowest, with another gap and another ranking of the magnetic orders. In our tests, r²SCAN's volumes for metals with moments on americium ran from 4 to 15% too large. In our tests against measurement, r²SCAN bound trivalent americium too weakly, by about 0.8 eV for each Am atom, and tetravalent by 0.4. So it can make americium divalent where it really isn't.", "The moments on americium are the spins alone, without the orbital moment. In trivalent americium, the usual kind, the orbital moment cancels the spin, so americium may really have no moment.", "Americium has no stable isotope, so this crystal is radioactive.", "r²SCAN can give a metal moments that are too large, or that the real one lacks, and can choose the wrong order."], "caution": "Some of these results are doubtful; see the notes after them.", "structure": {"cell": {"a": 5.136, "b": 11.923, "c": 4.312}, "sites": [["Am", "4b", 0, 0.1641, 0.25], ["P", "4b", 0, 0.4195, 0.25], ["N", "4a", 0.6563, 0, 0], ["N", "8c", 0.2225, 0.3337, 0.3645]], "relaxed_in": "r²SCAN", "before_relaxation": {"source": "a guess, made by putting other elements into another crystal's structure, with its cell estimated from like compounds, by learned potentials and a fit to DFT's volumes", "space_group": "C222_1", "cell": {"a": 5.216, "b": 11.948, "c": 4.398}, "sites": [["Am", "4b", 0, 0.1646, 0.25], ["P", "4b", 0, 0.4199, 0.25], ["N", "4a", 0.658, 0, 0], ["N", "8c", 0.2192, 0.3353, 0.3766]]}}, "values": {"formation_energy_eV_per_atom": -0.817, "energy_above_hull_meV_per_atom": 59, "cohesive_energy_eV_per_atom": 4.83, "band_gap_eV": 0.0, "states_at_fermi_level_per_eV_per_atom": 0.11, "unenhanced_sommerfeld_coefficient_mJ_per_K2_per_mol_of_atoms": 0.27, "density_g_per_cm3": 7.95, "volume_Å3_per_atom": 13.2, "magnetic_order": "ferromagnetic", "kind_of_order_is_decided_in_this_method": true, "net_moment_μB_per_formula_unit": 5.0, "formation_energy_with_spin_orbit_eV_per_atom": -0.876, "band_gap_with_spin_orbit_eV": 0.0, "states_at_fermi_level_with_spin_orbit_per_eV_per_atom": 0.09, "dimensions_of_bonding": 3, "is_polar": false, "nearest_neighbours_Å": {"P–N": 1.61, "Am–N": 2.19}, "neighbours": {"Am": "6 N (2 at 2.19, 2 at 2.37 and 2 at 2.85 Å) [2 more N at 3.01 Å]", "P": "4 N (2 at 1.61 and 2 at 1.65 Å)", "N1": "2 P at 1.65 Å (122° apart) and 2 Am at 2.85 Å", "N2": "1 P at 1.61 Å and 2 Am at 2.19 and 2.37 Å"}, "shortest_distances_of_other_pairs_Å": {"Am–P": 3.05, "Am–Am": 3.93}, "lowest_mixture_of_other_formulas": [{"formula": "Am2PN4", "space_group": "Pnma", "share_of_atoms": 0.7, "formation_energy_eV_per_atom": -1.09, "structure_is_by_analogy": true}, {"formula": "P3N5", "space_group": "C2/c", "share_of_atoms": 0.267, "formation_energy_eV_per_atom": -0.421, "structure_is_from": "the Materials Project"}, {"formula": "N2", "space_group": "Pa-3", "share_of_atoms": 0.033, "formation_energy_eV_per_atom": -0.016, "structure_is_from": "the Materials Project"}], "energy_above_that_mixture_meV_per_atom": 59}, "notes_on_the_results": {"notes": ["The states at the Fermi level are averaged over about 0.1 eV. Its bands overlap so little that this average may be what gives it most of them, so they and the Sommerfeld coefficient are only rough.", "Through its 6 N, Am shares an edge with 1 P, and corners with 6 Am (Am–N–Am 103 to 119°) and 6 P. Through its 4 N, P shares an edge with 1 Am, and corners with 6 Am and 2 P (P–N–P 122°).", "The formation energy is relative to distorted double hcp Am (antiferromagnetic in r²SCAN, unlike the real metal), black P (measured enthalpies usually start from red P or else from white P, which lies higher) and N₂ molecules.", "The relaxed crystal is itself among the listed phases, one built by analogy with a form of PuPN₃.", "Any gap is under 0.05 eV, as the valence and conduction bands touch or nearly do. They are at most 0.03 eV apart. DFT can miss strong correlation in the 5f bands of americium, so the real states at the Fermi level may be quite different.", "With spin–orbit coupling it has no gap, as the valence and conduction bands, of both spins together, overlap by at least 0.04 eV.", "Its bands, in r²SCAN, touch or overlap only slightly, and that functional can close a real gap."]}, "run_times": {"relaxation_and_ground_state": ["r²SCAN single point, 5 runs (10 atoms, spin-polarised): from 44 s (80 k-points) to 2.4 min (384 k-points, light settings) on 4 vCPUs (Intel Xeon), summing to 7.8 min.", "r²SCAN single point, 14 runs (spin-polarised): from 17 s (20 atoms, 120 k-points, light settings) to 12 min (40 atoms, 288 k-points) on 16 vCPUs (Intel Xeon), summing to 27 min.", "r²SCAN relaxation, 3 runs (spin-polarised): from 2.4 min (10 atoms, 336 k-points, 10 steps) to 25 min (40 atoms, 36 k-points, 17 steps) on 16 vCPUs (Intel Xeon), summing to 32 min.", "r²SCAN single point with band energies, 5 runs (10 atoms, 1,152 k-points, spin-polarised): from 37 s (bands at 19 k-points) to 2.5 min (bands at 25 k-points) on 16 vCPUs, summing to 10 min.", "r²SCAN single point with density of states (10 atoms, 189 k-points, 1,512-point k-mesh for the density of states, spin-polarised): 32 s on 16 vCPUs (Intel Xeon).", "r²SCAN+SOC single point with density of states (10 atoms, 189 k-points, 1,512-point k-mesh for the density of states): 1.7 min on 16 vCPUs (AMD EPYC).", "r²SCAN+SOC single point with band energies (10 atoms, 189 k-points, bands at 20 k-points): 2.2 min on 16 vCPUs (Intel Xeon).", "Together these used 20 vCPU-hours."]}}